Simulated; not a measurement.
{"formula": "Y4ZnPSe2", "space_group": "P2/m", "property": "relaxed structure and formation energy", "method": {"name": "r²SCAN", "program": "dft", "known_error": "On compounds other than oxides and halides in our tests, it missed measured formation enthalpies by 0.06 eV per atom and volumes by 1.6% on average. Its competing phases and elements may have used any of our builds. Put on one zero, their energies agreed within 0.13 meV per atom in nine of ten, but about one magnetic run in fifty ended in another state."}, "notes": ["A learned potential took the relaxation's first steps, and DFT finished it. No distortion of lower symmetry was looked for, except any that an order of spins or orbitals brings, so the crystal may be unstable against one.", "The hull is built from a list of measured and predicted phases of these elements, in the same method. Most of those were relaxed by a learned potential and then loosely by DFT, which in a few left the potential's cell as it was.", "In our tests the cohesive energies of 22 transition metals missed by 0.4 eV per atom on average, and a compound carries its elements' errors in proportion.", "The states at the Fermi level are averaged over about 0.1 eV.", "A label such as Y1 counts that element's sites, in the structure's order.", "Our list of phases has no other structure of this formula, so none was compared."], "values": {"formation_energy_eV_per_atom": -1.569, "energy_above_hull_meV_per_atom": 69, "cohesive_energy_eV_per_atom": 4.87, "band_gap_eV": 0.0, "states_at_fermi_level_per_eV_per_atom": 0.57, "unenhanced_sommerfeld_coefficient_mJ_per_K2_per_mol_of_atoms": 1.34, "density_g_per_cm3": 5.28, "volume_Å3_per_atom": 23.99, "magnetic_order": "none", "dimensions_of_bonding": 3, "is_polar": false, "nearest_neighbours_Å": {"Y–P": 2.81, "Y–Zn": 2.85, "Y–Se": 2.9}, "neighbours": {"Y1": "2 P at 2.81 Å, 1 Zn at 2.85 Å and 3 Se (1 at 2.93 and 2 at 2.96 Å)", "Y2": "1 P at 2.84 Å, 2 Zn at 2.87 Å and 3 Se (2 at 2.90 and 1 at 2.94 Å) [YPSe₃, with angles of 88, 91 and 179°]", "Zn": "6 Y (2 at 2.85 and 4 at 2.87 Å) [octahedron]", "P": "6 Y (4 at 2.81 and 2 at 2.84 Å)", "Se1": "6 Y (2 at 2.94 and 4 at 2.96 Å)", "Se2": "6 Y (4 at 2.90 and 2 at 2.93 Å)"}, "shortest_distances_of_other_pairs_Å": {"Y–Y": 3.93}, "lowest_mixture_of_other_formulas": [{"formula": "Y2PSe", "space_group": "R-3m", "share_of_atoms": 0.5, "formation_energy_eV_per_atom": -2.048, "structure_is_by_analogy": true}, {"formula": "Y2ZnSe", "space_group": "Cmcm", "share_of_atoms": 0.5, "formation_energy_eV_per_atom": -1.229, "structure_is_from": "Alexandria"}], "energy_above_that_mixture_meV_per_atom": 69}, "structure": {"cell": {"a": 7.063, "b": 4.01, "c": 7.157, "beta": 108.75}, "sites": [["Y", "2m", 0.2593, 0, 0.766], ["Y", "2n", 0.2519, 0.5, 0.243], ["Zn", "1a", 0, 0, 0], ["P", "1e", 0.5, 0.5, 0], ["Se", "1f", 0, 0.5, 0.5], ["Se", "1g", 0.5, 0, 0.5]], "relaxed_in": "r²SCAN", "before_relaxation": {"source": "a calculated one from the Alexandria database", "space_group": "P2/m", "cell": {"a": 7.078, "b": 4.015, "c": 7.164, "beta": 108.69}, "sites": [["Y", "2m", 0.2616, 0, 0.7647], ["Y", "2n", 0.2547, 0.5, 0.2456], ["Zn", "1a", 0, 0, 0], ["P", "1e", 0.5, 0.5, 0], ["Se", "1f", 0, 0.5, 0.5], ["Se", "1g", 0.5, 0, 0.5]]}}, "notes_on_the_results": {"notes": ["Through its 2 P and 3 Se, Y1 shares edges with 8 Y, and corners with 9 Y (Y–P/Se–Y 88 to 180°). Through its 1 P and 3 Se, Y2 shares edges with 5 Y, and corners with 10 Y (Y–P/Se–Y 88 to 180°). That count leaves out Zn.", "The formation energy is relative to hcp Y (ferromagnetic in r²SCAN, unlike the real metal; the moments lower that metal by about 40 meV per Y atom), hcp Zn, black P (measured enthalpies usually start from red P or else from white P, which lies higher) and trigonal Se.", "Weak moments appear on a coarse mesh of k-points, but not on the finest."]}, "run_times": {"relaxation_and_ground_state": ["The learned potential PET-MAD, first guess at the structure, which DFT may not use (8 atoms): 13 s on 4 vCPUs (AMD EPYC).", "r²SCAN single point, 6 runs (8 atoms): from 13 s (168 k-points, light settings) to 27 s (168 k-points, spin-polarised, light settings) on 4 vCPUs (AMD EPYC), summing to 2.0 min.", "r²SCAN single point, 11 runs (spin-polarised): from 11 s (8 atoms, 216 k-points, light settings) to 40 s (8 atoms, 432 k-points) on 16 vCPUs (AMD EPYC), summing to 3.3 min.", "r²SCAN relaxation, 2 runs (8 atoms, 200 k-points, spin-polarised, 5 steps): 17 to 18 s each on 16 vCPUs (AMD EPYC).", "r²SCAN single point with band energies (8 atoms, 240 k-points, bands at 324 k-points): 14 s on 16 vCPUs (AMD EPYC).", "Together these used 75 vCPU-minutes."]}}